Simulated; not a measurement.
{"material": "amorphous Al₇₅Te₂₅ oxide", "nominal_atomic_percent": {"Al": 28.57, "O": 61.9, "Te": 9.52}, "how_its_cells_were_made": "The learned potential PET-MAD-S 1.6 cooled 6 melts of about 98 atoms (starting temperature 3100 to 3800 K) at 69 to 83 K/ps, with its pressure corrected to DFT's, to 45% of their starting temperature, and then to 300 K in a few ps. VASP, in r²SCAN+rVV10 without spin, then relaxed each glass's atoms and volume at 0 K. Springs kept the hot anions from pairing. So fast a quench leaves more disorder than a real glass has, and the composition may really crystallise or unmix.", "cell": "Number 6 of 6. One cell's values scatter about the glass's.", "atoms_in_the_cell": {"Al": 28, "O": 60, "Te": 9}, "structure": {"method": "A learned potential's quench, last relaxed in r²SCAN+rVV10 by our DFT code.", "cubic_cell_side_angstrom": 10.583, "positions_angstrom": {"Al": [[7.2, 9.9, 5.56], [3.08, 0.91, 10.42], [2.36, 9.97, 6.49], [4.19, 8.22, 10.52], [0.14, 3.92, 6.05], [7.72, 6.88, 4.22], [2.94, 2.11, 4.89], [2.67, 6.16, 1.43], [5.13, 10.58, 7.79], [7.6, 7.72, 0.24], [5.29, 3.14, 7.99], [5.66, 8.35, 3.35], [9.33, 8.74, 2.22], [6.67, 5.48, 1.77], [2.5, 4.96, 7.02], [0.15, 1.84, 1.8], [8.45, 3.77, 3.94], [6.31, 2.0, 5.4], [1.47, 4.21, 3.71], [5.01, 3.87, 3.8], [4.59, 3.87, 0.41], [2.8, 2.37, 2.08], [3.23, 7.64, 7.99], [6.02, 5.89, 9.12], [7.94, 4.41, 6.54], [8.96, 6.24, 8.26], [2.69, 2.33, 7.75], [8.02, 9.37, 8.44]], "O": [[1.95, 5.91, 8.43], [1.84, 9.72, 4.76], [9.82, 5.45, 9.62], [2.08, 1.86, 9.3], [1.22, 6.45, 0.36], [7.66, 0.86, 4.8], [3.78, 9.43, 7.53], [6.77, 6.08, 0.15], [0.56, 10.16, 7.04], [3.15, 1.08, 3.43], [9.05, 7.24, 1.11], [1.24, 2.77, 4.86], [4.55, 1.58, 8.4], [1.24, 10.27, 9.78], [10.03, 1.74, 0.22], [4.17, 10.11, 0.03], [10.19, 4.62, 3.85], [3.16, 4.84, 0.4], [4.02, 2.25, 0.74], [3.78, 7.47, 1.49], [4.69, 5.56, 4.35], [7.76, 5.36, 5.01], [6.61, 6.93, 2.77], [4.68, 7.11, 9.07], [3.25, 3.55, 3.36], [5.84, 0.29, 6.2], [9.58, 5.04, 7.01], [6.93, 8.4, 4.69], [9.27, 2.16, 3.01], [1.63, 5.1, 5.48], [0.45, 8.9, 1.47], [5.43, 4.29, 1.93], [10.12, 7.55, 7.81], [3.74, 3.75, 7.41], [1.99, 0.95, 1.26], [8.0, 9.38, 1.14], [1.26, 3.52, 7.47], [8.2, 4.79, 2.34], [6.67, 3.08, 6.88], [8.42, 9.41, 6.72], [6.72, 3.2, 4.05], [1.75, 5.8, 2.87], [9.37, 7.19, 3.47], [5.46, 4.16, 9.45], [1.88, 8.13, 6.73], [9.28, 10.17, 9.36], [5.63, 9.91, 2.55], [8.0, 7.72, 9.1], [1.18, 3.22, 2.09], [4.64, 2.58, 5.1], [2.54, 8.21, 9.66], [0.51, 0.54, 3.0], [4.32, 8.32, 4.44], [9.14, 9.76, 3.67], [2.71, 1.15, 6.42], [6.49, 10.11, 8.79], [9.07, 3.13, 5.57], [3.71, 6.4, 6.68], [7.28, 5.55, 7.89], [5.96, 8.5, 0.32]], "Te": [[9.61, 0.89, 4.44], [3.29, 6.76, 4.78], [10.54, 0.99, 9.14], [0.66, 8.41, 10.17], [10.57, 8.5, 6.3], [9.95, 5.74, 2.23], [2.16, 10.1, 2.92], [6.22, 10.32, 0.8], [1.03, 4.88, 9.74]]}}, "density": {"method": "The volume that VASP's r²SCAN+rVV10 gave after the learned potential's quench.", "known_error": "It was 4% from the measured density (root mean square) in 45 oxide glasses and dense films.", "g_per_cm3": 4.01}, "thermal_conductivity": {"method": "Calculated by the harmonic theory of Allen and Feldman, in r²SCAN+rVV10 without spin, by our plane-wave PAW DFT code. That relaxed the cell's atoms again at its volume, to 0.003 eV/Å, and found its force constants by perturbation theory, at 500 eV and Γ. They were interpolated to 4×4×4 wavevectors, with the long-ranged forces of the Born charges. A mode's diffusivity sums its couplings to the others by the heat flux, and we gave that sum's delta function a Gaussian's standard deviation of 1.5 meV, which is four spacings of the lower half of the modes. The modes have Bose–Einstein statistics, and the structure is frozen at every temperature. Anharmonicity, the long free paths of sound waves, any electrons' heat and a film's interfaces are left out.", "known_error": "It usually reads low, and it failed its check on films. For about 55 bulk oxide glasses at room temperature, it gave a median 0.8 of the measured value, and 0.65 to 1.1 for eight in ten. About a quarter of those were measured as diffusivities, which we multiplied by our own heat capacities. For 19 oxide and nitride films the median was 0.8 too, but that range was 0.5 to 1.6, and it predicted the changes between one laboratory's films no better than assuming none. In–Zn and In–Ga–Zn oxides read 0.45 to 0.75, and no oxide of Hf or Zr could be checked. Other temperatures are nearly unchecked, and the cold values can be much lower still, as Si₃N₄'s was at 100 K.", "at_300_k_w_per_m_k": 0.968, "along_x_y_and_z_at_300_k_w_per_m_k": [0.97, 0.942, 0.992], "by_temperature_w_per_m_k": {"100 K": 0.388, "150 K": 0.596, "200 K": 0.758, "250 K": 0.879, "300 K": 0.968, "400 K": 1.08, "500 K": 1.15, "600 K": 1.19}}, "dielectric_response": {"method": "Perturbation theory in r²SCAN+rVV10 by our DFT code, on a shifted 2×2×2 mesh, with the ions' part from the harmonic modes at Γ. One soft mode can dominate that part in a cell.", "known_error": "These weren't themselves checked against measurements. In 356 oxide cells both constants were a median 2% above those of a method in VASP, whose static constant erred by about 25% against measured oxides. That one was 1.6 to 1.8 times too high for five of nine films with much La or Zr, and only 0.4 to 0.6 of the four highest measured constants, those of Nb₂O₅, SrTa₂O₆, LaLuO₃ and a bismuth borate.", "electronic_dielectric_constant": 3.29, "static_dielectric_constant": 10.2, "mean_born_charges_e": {"Al": 2.87, "O": -1.95, "Te": 4.03}}, "run_times": ["r²SCAN+rVV10 relaxation, perturbation theory with a field and Allen–Feldman sums in our DFT code (97 atoms): 441 s on 16 vCPUs (AMD EPYC)."]}